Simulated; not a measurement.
{"formula": "Mg14NiAlO16", "space_group": "Pmmm", "property": "altermagnetism and spin splitting", "method": {"name": "r²SCAN+U (U = 2.4 eV on Ni)", "program": "dft", "known_error": "Its classing of a given order agreed with a second analysis for all 137 antiferromagnets in our tests, so it is as sure as the calculated order and structure."}, "notes": ["The remaining notes are on the crystal's structure and ground state.", "In our tests on oxides, the gap in r²SCAN with a U missed measured ones by 0.5 eV on average, and was about as often too wide as too narrow.", "r²SCAN+U can choose the wrong magnetic order, or give one to a crystal that really has none."], "caution": "The crystal's structure or ground state is in some doubt; see the notes after the results.", "structure": {"cell": {"a": 4.169, "b": 8.341, "c": 8.534}, "sites": [["Mg", "1a", 0, 0, 0], ["Mg", "1c", 0, 0, 0.5], ["Mg", "2o", 0.5, 0.2537, 0], ["Mg", "2p", 0.5, 0.25, 0.5], ["Mg", "2s", 0.5, 0, 0.2481], ["Mg", "2t", 0.5, 0.5, 0.245], ["Mg", "4u", 0, 0.2534, 0.2458], ["Ni", "1e", 0, 0.5, 0], ["Al", "1g", 0, 0.5, 0.5], ["O", "1b", 0.5, 0, 0], ["O", "1d", 0.5, 0, 0.5], ["O", "1f", 0.5, 0.5, 0], ["O", "1h", 0.5, 0.5, 0.5], ["O", "2m", 0, 0.2439, 0], ["O", "2n", 0, 0.2606, 0.5], ["O", "2q", 0, 0, 0.254], ["O", "2r", 0, 0.5, 0.2883], ["O", "4v", 0.5, 0.2512, 0.2504]], "relaxed_in": "r²SCAN+U (U = 2.4 eV on Ni)", "starting_structure": "a calculated one from the Materials Project"}, "values": {"is_altermagnet": false, "largest_spin_moment_within_a_sphere_μB": 0.93}, "ground_state": {"method": "r²SCAN+U", "program": "dft", "energy_above_hull_meV_per_atom": 69, "magnetic_order": "antiferromagnetic"}, "notes_on_the_results": {"notes": ["In the calculated order, spins are opposed in all of the Ni–Ni pairs at 4.17 Å. The real crystal's pattern can be another.", "It isn't an altermagnet, since a translation takes one spin's atoms to the other's, which makes the two spins' bands the same at every k-point. None of the orders that were searched is one.", "The remaining notes are on the crystal's structure and ground state.", "The lowest calculated mixture of competing phases rests on the fitted energy of Ni, with which that metal's compounds are usually off by 0.1 eV for each of its atoms, and seldom by over 0.3. Alloys and other metal-rich compounds of Ni are left out in r²SCAN+U, and one of them might lower the mixture."]}}